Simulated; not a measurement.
{"formula": "C8H5CuN2O2", "space_group": "P2_1/c", "property": "refractive index and optical absorption", "method": {"name": "r²SCAN+rVV10 by independent particles, moved to HSE06's gap, without excitons, local fields, phonons or spin–orbit coupling", "program": "dft", "known_error": "In our tests on 54 crystals with direct gaps over 1.2 eV, it missed the refractive index measured below the gap by 3% on average, while Abbe numbers were about a quarter too high, and absorption near the edge was often only half the measured."}, "notes": ["The onsets share the error of HSE06's gap. In our tests on 80 compounds of Cu or Ag, HSE06 missed the measured gap by 0.35 eV on average, and was usually too narrow.", "The remaining notes are on the crystal's structure and ground state.", "r²SCAN binds monovalent Cu in oxides too weakly against divalent Cu and the metal, by about 0.1 eV for each Cu atom in our test against measurement. So it makes Cu₂O unstable against CuO and Cu, though the real one is stable.", "r²SCAN+rVV10 puts Cu's and Ag's filled d levels too high, so such a compound's gap is typically 0.6 to 1.1 eV too narrow, and can close."], "caution": "Some of these results are doubtful; see the notes after them.", "values": {"refractive_index_at_long_wavelengths": 2.01, "electronic_permittivity": 4.04, "refractive_index_at_589_nm": 2.18, "refractive_index_at_589_nm_by_polarisation": {"at 8° from a": 1.79, "nearly perpendicular to the ab plane": 2.25, "along b": 2.44}, "birefringence_at_long_wavelengths": 0.46, "birefringence_at_589_nm": 0.646, "abbe_number": null, "onset_of_direct_absorption_at_1_per_μm_eV": 2.01, "onset_above_band_gap_eV": 0.12, "onset_of_direct_absorption_at_10_per_μm_eV": 3.28, "direct_absorption_at_589_nm_per_μm": 1.8, "efficiency_of_an_ideal_solar_cell_0.5_μm_thick_by_direct_absorption_percent": 19.2}, "structure": {"cell": {"a": 6.97, "b": 7.736, "c": 12.71, "beta": 101.94}, "sites": [["Cu", "4e", 0.0484, 0.0278, 0.0989], ["C", "4e", 0.1657, 0.0079, 0.3516], ["C", "4e", 0.1713, 0.7104, 0.0306], ["C", "4e", 0.2525, 0.0709, 0.4583], ["C", "4e", 0.2543, 0.5378, 0.0471], ["C", "4e", 0.3291, 0.2381, 0.4731], ["C", "4e", 0.3342, 0.0231, 0.6506], ["C", "4e", 0.4092, 0.2041, 0.0759], ["C", "4e", 0.4136, 0.1869, 0.6645], ["O", "4e", 0.1468, 0.099, 0.2685], ["O", "4e", 0.1654, 0.694, 0.6123], ["N", "4e", 0.1008, 0.7328, 0.4313], ["N", "4e", 0.1044, 0.6571, 0.8465], ["H", "4e", 0.0394, 0.7096, 0.7743], ["H", "4e", 0.3227, 0.1803, 0.9031], ["H", "4e", 0.3301, 0.5598, 0.2187], ["H", "4e", 0.4699, 0.0747, 0.0879], ["H", "4e", 0.4768, 0.232, 0.7448]], "relaxed_in": "r²SCAN+rVV10", "starting_structure": "a measured one from the Crystallography Open Database"}, "ground_state": {"method": "r²SCAN+rVV10", "program": "dft", "energy_above_hull_meV_per_atom": 239, "magnetic_order": "none"}, "notes_on_the_results": {"notes": ["Every transition is moved up by 1.13 eV, which makes the least direct gap 1.88 eV, as in HSE06. That is also its band gap.", "The transition across r²SCAN+rVV10's least direct gap, at Γ, is forbidden or nearly so: its Kane energy 2|p|²/m is under 0.01 eV. The first transition at that point whose mean Kane energy is 1 eV or more lies 2.98 eV higher.", "Some polarisation reaches 1 per μm at 1.94 eV, and each has done so by 2.43 eV. But they don't all reach it at once until 2.68 eV.", "Up to 9 eV, the mean ε₂, smoothed by 0.1 eV, has 5 peaks, of which the lowest in energy and the most prominent are 0.50 at 2.3 eV, 3.0 at 3.9 eV, 6.9 at 5.9 eV and 2.5 at 8.4 eV.", "Light of 589 nm lies above the direct gap, so the index there is the real part of a complex one, which we haven't tested and which can change fast with the wavelength. The mean index rises by 0.0598 from 656 to 486 nm, for an Abbe number of 19.6, which doesn't count, since the crystal absorbs at or near those wavelengths.", "Sunlight (AM1.5G) offers 17.4 mA/cm² above the band gap of 1.88 eV, of which a film 500 nm thick on a mirror, with no reflection at its front, absorbs 13.2. With only the radiative loss of a perfect absorber with that gap, a film's efficiency would be 19.2%. That is as uncertain as the absorption near the edge.", "The shift exceeds the gap that it corrects, so the strength of the absorption near the edge is uncertain. Local fields would lower the index and the absorption most for light polarised perpendicular to its layers. In our tests on four layered semiconductors, that index less the one within the layers was 0.2 to 0.6 too high, so a large birefringence may be half the real one, and a small one many times too small or of the wrong sign.", "The remaining notes are on the crystal's structure and ground state.", "Its volume ends 7% smaller than in the measured structure from which it began. The calculation leaves out thermal and zero-point expansion."]}, "run_times": {"this_property": ["HSE06 single point with band energies (72 atoms, 24 k-points, bands at 4 k-points): 62 s on 32 vCPUs (AMD EPYC).", "r²SCAN+rVV10 single point with independent-particle optics (72 atoms, 60 k-points, 323 bands, k·p interpolation between the k-points): 77 s on 16 vCPUs (AMD EPYC).", "r²SCAN+rVV10 single point with independent-particle optics (72 atoms, 60 k-points, 1 k-point for the optics, 85 empty bands): 69 s on 16 vCPUs (AMD EPYC).", "Together these used 72 vCPU-minutes."]}}